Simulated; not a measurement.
{"material": "amorphous SiO₂/largely crystalline HfO₂ with an oxide layer of 75% Sr and 25% Nd", "family": "dipole layers between amorphous silica and largely crystalline hafnia", "design": {"dopant": "Nd", "codopant": "Sr", "share": 75}, "added_cations_1e14_per_cm2": {"Nd": 1.81, "Sr": 5.44}, "method": "Learned potentials made this structure. NEP89 quenched the two films, and PET-MAD relaxed them, and then, with every mass set to 25 u, melted the middle of the stack at 5000 K, held it at 3200 K for 4.5 ps, cooled it to 1400 K in 9 ps and then to 100 K, and relaxed it. r²SCAN in our DFT code at 500 eV (PAW, Γ point, dipole correction) then relaxed it for up to 12 steps, towards 0.12 eV/Å. Atoms tagged 0 stayed where the potentials put them, and those tagged 2 moved as one body. The undoped stacks' and crystalline oxides' values were calculated beforehand in our DFT code, with the same PAW files. A threshold shift is the vacuum step of a blank, which is the same stack with a layer of HfO₂, less this stack's. The learned potential is poor for open 4f shells, so it melted La in place of Nd, and only the DFT relaxation tells the two apart. There Nd is trivalent, with its 4f electrons held in the core, so their levels are left out of the gap.", "check_against_measurements": "This method missed its check: for six elements, differences between mean shifts were 0.32 V off, where 0.25 was allowed and predicting no change gives 0.44. That supports a large change's direction, and not its size. The other quantities are unchecked. No measured shift was compared for Nd. Measured with Sr alone, in other stacks: the most negative of five caps of unknown dose (Kirsch et al., Applied Physics Letters, 2008), whose shifts were 0.25 to 0.6 V in size (Sivasubramani et al., VLSI Symposium 2007).", "limits": "There is no silicon channel, gate metal or fixed charge, and the layer was put at the interface by hand. The potentials have no explicit long-range electrostatics. PET-MAD's energies favour large dipoles more than r²SCAN's do, so it probably exaggerates differences between layers. The slab's free faces can set its gap. The melt's height is fixed by an assumed volume for each oxide, which the added thickness mostly repeats.", "note": "This is one small glass. Its step scatters from glass to glass by 0.6 to 1.2 V, depending on the layer, so only the mean of many is a prediction. A state's shares are as our DFT code divides it among the atoms, and another division would give other shares.", "caution": "Some of these results are doubtful; see the notes after them.", "zero_of_the_shifts": "The blank only adds HfO₂ to HfO₂, which should shift nothing, yet its vacuum step lies 0.26 ± 0.05 V from that of the stack with no layer, for an unknown cause. So the zero of these shifts is unsure by about that much, and those from the blank were mostly more negative than the measured ones.", "threshold_shift_of_all_cells_V": {"mean": -0.955, "standard_error": 0.083, "cells": 128, "mean_from_the_stack_with_no_layer": -0.69}, "r2SCAN": {"vacuum_step_hafnia_less_silica_eV": 0.005, "slab_gap_eV": 3.676, "highest_filled_state_shares": {"O": 0.92, "Si": 0.0, "Hf": 0.02, "Sr": 0.02, "Nd": 0.04}, "lowest_empty_state_shares": {"O": 0.65, "Si": 0.26, "Hf": 0.02, "Sr": 0.07, "Nd": 0.0}, "threshold_shift_V": -1.682, "largest_force_left_eV_per_angstrom": 0.333, "dopants": {"Nd": {"effective_coordination_number": 5.55, "oxygen_bond_angstrom": 2.394, "share_of_its_oxygens_on_Si": 0.23, "share_of_its_oxygens_on_Hf": 0.77}, "Sr": {"effective_coordination_number": 5.15, "oxygen_bond_angstrom": 2.515, "share_of_its_oxygens_on_Si": 0.58, "share_of_its_oxygens_on_Hf": 0.46}}, "Si_O_Si_bridges": 42, "oxygens_on_one_Si": 12, "O_O_bonds": 0}, "structure_from_the_learned_potentials": {"cell_angstrom": [10.5, 10.5, 29.0], "elements": "O O O O Si O O Si Si Si O O Si O O O O Si Si O O O O O Si Si O Si O O O O O Si Si Si O Si Si Si Si O O O O O O Si O O O O O O O O O O Si Si Si O O Si O O Si O O O Si O O O Hf O O Hf O O O Hf O O Hf O Hf Hf O O O O Hf Hf Hf O O O Hf Hf O O O O O O O Hf Hf Hf Hf O O Hf Hf O O O O Hf O O Hf Hf O Hf O Hf O O O Hf O O O O O O Hf O O O O O O O O O Sr Sr O O O Sr Sr O Sr O Nd Nd Sr", "tags": "01001011111001110110111010011010100000000111001001101010000100000110111021211212122221222112111221122222221111111222111112112112121212122222121111111111111111111", "positions_angstrom": [[6.782, 2.084, 7.399], [9.713, 8.348, 10.449], [2.41, 1.189, 8.196], [6.141, 0.869, 5.159], [0.988, 6.177, 12.04], [6.708, 7.78, 6.428], [5.488, 6.759, 12.255], [10.373, 2.187, 10.899], [10.102, 4.922, 9.687], [7.12, 9.324, 15.566], [8.509, 8.79, 14.855], [4.824, 8.987, 5.28], [7.979, 6.825, 6.846], [6.033, 8.162, 15.768], [4.836, 6.068, 9.842], [1.639, 7.564, 11.498], [10.348, 5.186, 8.081], [2.808, 1.959, 9.612], [8.569, 7.405, 9.767], [9.706, 1.882, 7.802], [1.442, 2.24, 10.406], [10.188, 6.38, 12.921], [8.836, 5.854, 10.134], [5.014, 4.557, 7.596], [4.977, 0.018, 10.754], [10.426, 5.354, 6.466], [1.465, 5.712, 6.014], [5.148, 0.464, 13.817], [1.712, 9.184, 9.508], [2.702, 5.34, 8.292], [9.672, 3.435, 10.118], [10.083, 3.88, 5.909], [10.166, 1.978, 12.45], [9.359, 0.531, 8.636], [7.016, 2.098, 5.786], [4.957, 0.007, 5.887], [5.346, 5.989, 5.338], [6.513, 0.741, 8.256], [1.21, 9.049, 7.92], [5.143, 7.518, 5.947], [9.977, 2.309, 6.255], [7.096, 7.704, 10.41], [0.609, 9.889, 12.016], [0.848, 5.304, 10.645], [9.336, 6.486, 5.97], [7.905, 10.429, 8.275], [0.868, 4.132, 14.754], [2.366, 6.455, 7.164], [0.948, 1.643, 5.92], [3.6, 0.845, 10.505], [6.048, 0.797, 9.788], [7.331, 5.355, 7.035], [4.853, 8.884, 10.565], [8.602, 1.874, 5.446], [3.747, 3.396, 9.622], [1.222, 7.476, 7.71], [6.362, 3.542, 5.386], [3.753, 7.246, 6.81], [2.174, 0.802, 6.6], [5.506, 7.358, 10.786], [5.979, 4.816, 6.316], [10.334, 9.829, 8.195], [5.356, 10.391, 7.485], [4.13, 4.898, 8.912], [1.809, 9.721, 6.572], [2.222, 5.476, 12.914], [2.043, 5.197, 14.541], [3.577, 0.885, 5.78], [9.515, 0.907, 10.201], [4.776, 1.983, 14.313], [0.826, 8.812, 10.862], [8.545, 7.534, 8.165], [7.632, 5.544, 22.014], [0.804, 6.897, 18.103], [2.38, 6.663, 22.311], [5.863, 4.201, 19.505], [8.036, 7.299, 17.842], [9.382, 1.411, 22.312], [2.384, 6.777, 20.178], [7.629, 8.07, 21.822], [1.765, 6.475, 15.465], [4.13, 4.079, 23.411], [4.122, 2.823, 21.828], [5.88, 8.036, 23.774], [2.379, 1.414, 22.312], [7.535, 9.97, 19.442], [5.882, 6.662, 22.306], [4.129, 9.328, 23.409], [2.382, 5.229, 23.841], [9.436, 1.477, 20.186], [2.252, 2.056, 15.992], [0.627, 8.069, 21.825], [7.729, 7.99, 19.616], [4.177, 3.013, 16.084], [4.073, 3.032, 19.573], [5.883, 5.227, 23.834], [0.628, 2.82, 21.83], [2.413, 1.717, 20.006], [6.035, 0.518, 18.406], [5.881, 1.412, 22.311], [9.381, 2.784, 23.782], [2.378, 8.036, 23.78], [5.88, 10.476, 23.837], [2.381, 10.478, 23.838], [4.13, 0.297, 22.019], [7.63, 2.82, 21.827], [7.412, 10.272, 16.906], [0.477, 2.982, 16.293], [7.541, 3.209, 19.809], [0.554, 3.032, 19.66], [4.005, 8.085, 19.629], [3.795, 6.946, 17.975], [2.311, 9.257, 19.63], [0.63, 9.325, 23.409], [7.631, 9.324, 23.408], [9.381, 10.474, 23.839], [0.808, 4.194, 17.829], [4.701, 9.565, 18.464], [5.898, 7.202, 20.031], [9.072, 0.532, 18.436], [1.665, 9.594, 16.024], [7.631, 0.295, 22.02], [2.307, 5.561, 18.411], [7.732, 3.748, 15.146], [9.379, 8.033, 23.777], [0.67, 8.065, 19.696], [8.405, 5.513, 15.571], [7.632, 4.078, 23.407], [5.769, 1.618, 20.151], [9.379, 5.227, 23.836], [4.471, 1.738, 17.789], [0.631, 4.076, 23.414], [3.696, 4.167, 17.744], [5.879, 2.787, 23.779], [5.569, 0.434, 12.207], [0.631, 0.293, 22.019], [0.632, 5.542, 22.02], [2.379, 2.787, 23.784], [9.382, 6.661, 22.307], [4.122, 8.072, 21.825], [2.333, 4.206, 19.921], [4.129, 5.546, 22.02], [9.202, 2.433, 15.614], [10.155, 9.372, 18.542], [7.592, 1.992, 18.229], [6.581, 10.478, 14.456], [7.047, 4.194, 13.398], [3.905, 10.009, 14.059], [1.719, 0.454, 13.921], [4.767, 4.409, 12.691], [3.536, 4.561, 14.879], [0.255, 1.664, 18.0], [6.064, 3.739, 16.214], [8.788, 0.01, 12.601], [6.058, 5.964, 17.409], [9.31, 4.058, 19.724], [3.565, 8.125, 15.543], [9.411, 7.112, 20.264], [2.288, 0.227, 17.814], [9.915, 7.287, 16.258], [7.854, 6.508, 13.26]]}, "structure_after_r2SCAN": {"cell_angstrom": [10.5, 10.5, 29.0], "elements": "O O O O Si O O Si Si Si O O Si O O O O Si Si O O O O O Si Si O Si O O O O O Si Si Si O Si Si Si Si O O O O O O Si O O O O O O O O O O Si Si Si O O Si O O Si O O O Si O O O Hf O O Hf O O O Hf O O Hf O Hf Hf O O O O Hf Hf Hf O O O Hf Hf O O O O O O O Hf Hf Hf Hf O O Hf Hf O O O O Hf O O Hf Hf O Hf O Hf O O O Hf O O O O O O Hf O O O O O O O O O Sr Sr O O O Sr Sr O Sr O Nd Nd Sr", "tags": "01001011111001110110111010011010100000000111001001101010000100000110111021211212122221222112111221122222221111111222111112112112121212122222121111111111111111111", "positions_angstrom": [[6.782, 2.084, 7.399], [9.794, 8.301, 10.431], [2.41, 1.189, 8.196], [6.141, 0.869, 5.159], [1.138, 6.098, 12.048], [6.708, 7.78, 6.428], [5.606, 6.668, 12.158], [10.31, 2.217, 10.838], [10.092, 4.928, 9.679], [7.474, 8.634, 15.23], [8.948, 8.224, 14.672], [4.824, 8.987, 5.28], [7.979, 6.825, 6.846], [6.442, 7.407, 15.272], [4.86, 6.05, 9.81], [1.681, 7.518, 11.466], [10.348, 5.186, 8.081], [2.789, 1.941, 9.632], [8.601, 7.424, 9.764], [9.706, 1.882, 7.802], [1.41, 2.245, 10.387], [10.462, 6.244, 13.11], [8.845, 5.872, 10.166], [5.014, 4.557, 7.596], [4.984, -0.028, 10.661], [10.426, 5.354, 6.466], [1.465, 5.712, 6.014], [5.495, -0.306, 13.564], [1.761, 9.166, 9.477], [2.702, 5.34, 8.292], [9.633, 3.433, 9.991], [10.083, 3.88, 5.909], [10.002, 2.162, 12.369], [9.359, 0.531, 8.636], [7.016, 2.098, 5.786], [4.957, 0.007, 5.887], [5.346, 5.989, 5.338], [6.513, 0.741, 8.256], [1.21, 9.049, 7.92], [5.143, 7.518, 5.947], [9.977, 2.309, 6.255], [7.12, 7.738, 10.345], [0.757, 9.891, 11.951], [0.834, 5.27, 10.653], [9.336, 6.486, 5.97], [7.905, 10.429, 8.275], [1.098, 3.654, 14.28], [2.366, 6.455, 7.164], [0.948, 1.643, 5.92], [3.584, 0.822, 10.538], [5.961, 0.884, 9.726], [7.331, 5.355, 7.035], [4.846, 8.843, 10.418], [8.602, 1.874, 5.446], [3.748, 3.393, 9.632], [1.222, 7.476, 7.71], [6.362, 3.542, 5.386], [3.753, 7.246, 6.81], [2.174, 0.802, 6.6], [5.551, 7.362, 10.737], [5.979, 4.816, 6.316], [10.334, 9.829, 8.195], [5.356, 10.391, 7.485], [4.13, 4.898, 8.912], [1.809, 9.721, 6.572], [2.464, 5.377, 12.743], [2.378, 4.605, 14.213], [3.577, 0.885, 5.78], [9.539, 0.885, 10.186], [5.082, 0.978, 14.45], [0.882, 8.779, 10.826], [8.545, 7.534, 8.165], [7.878, 5.081, 21.479], [1.013, 6.434, 17.595], [2.627, 6.2, 21.776], [6.131, 3.702, 19.008], [8.336, 6.812, 17.31], [9.629, 0.948, 21.777], [2.646, 6.301, 19.622], [7.876, 7.607, 21.287], [2.313, 5.63, 15.453], [4.377, 3.616, 22.876], [4.368, 2.359, 21.293], [6.127, 7.572, 23.239], [2.626, 0.951, 21.777], [7.727, 9.521, 18.954], [6.129, 6.198, 21.771], [4.376, 8.865, 22.874], [2.63, 4.766, 23.306], [9.625, 1.047, 19.652], [2.471, 1.569, 15.552], [0.874, 7.606, 21.29], [8.038, 7.542, 19.075], [4.462, 2.465, 15.677], [4.308, 2.605, 19.095], [6.13, 4.764, 23.3], [0.875, 2.357, 21.295], [2.638, 1.262, 19.508], [6.252, 0.031, 17.93], [6.128, 0.949, 21.776], [9.628, 2.321, 23.248], [2.624, 7.573, 23.245], [6.127, 10.013, 23.302], [2.628, 10.015, 23.304], [4.376, -0.166, 21.484], [7.876, 2.356, 21.292], [7.567, 9.734, 16.44], [0.672, 2.414, 15.768], [7.816, 2.695, 19.28], [0.803, 2.584, 19.118], [4.263, 7.598, 19.107], [4.129, 6.428, 17.492], [2.555, 8.777, 19.111], [0.877, 8.862, 22.874], [7.878, 8.861, 22.873], [9.628, 10.011, 23.304], [1.018, 3.679, 17.241], [4.889, 9.086, 17.875], [6.185, 6.761, 19.477], [9.293, 0.058, 17.93], [2.152, 9.054, 15.651], [7.878, -0.168, 21.486], [2.546, 5.119, 17.754], [7.966, 3.199, 14.559], [9.626, 7.57, 23.242], [0.918, 7.581, 19.191], [8.685, 4.857, 15.168], [7.879, 3.615, 22.872], [6.025, 1.141, 19.649], [9.626, 4.764, 23.302], [4.637, 1.27, 17.415], [0.878, 3.613, 22.879], [4.011, 3.718, 17.222], [6.126, 2.324, 23.244], [5.728, 0.268, 12.046], [0.878, -0.17, 21.484], [0.879, 5.079, 21.486], [2.626, 2.323, 23.249], [9.629, 6.198, 21.772], [4.369, 7.609, 21.29], [2.546, 3.75, 19.311], [4.376, 5.083, 21.485], [9.395, 1.741, 15.032], [10.268, 8.874, 18.182], [7.798, 1.494, 17.67], [6.978, 9.626, 13.936], [7.172, 3.905, 12.934], [4.317, 9.155, 13.546], [2.327, -0.122, 13.731], [4.987, 4.296, 12.138], [3.803, 3.796, 14.219], [0.509, 1.136, 17.488], [6.34, 3.21, 15.667], [9.171, 0.018, 12.986], [6.378, 5.366, 17.02], [9.552, 3.591, 19.142], [3.936, 7.505, 15.237], [9.668, 6.595, 19.743], [2.617, -0.194, 17.431], [10.181, 6.555, 15.752], [7.962, 6.256, 13.08]]}, "notes_on_the_results": {"known_limit": "Where our DFT code holds a lanthanide's 4f shell in the core, it uses pslibrary's PAW files with an added f projector. That projector was set by agreement with VASP, so a repeat in VASP isn't wholly independent. "}, "run_times": ["melt and quench of 2 cells with the learned potential PET-MAD, 64 runs (161 atoms): 1,930 to 5,712 s each on 4 vCPUs (AMD EPYC, Intel Xeon).", "r²SCAN relaxation in our DFT code, 128 runs (161 atoms): 146 to 1,354 s each on 16 vCPUs (AMD EPYC, Intel Xeon).", "HSE06 single point in our DFT code, 4 runs (161 atoms): 535 to 1,103 s each on 16 vCPUs (AMD EPYC, Intel Xeon)."]}